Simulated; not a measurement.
{"film": "amorphous In–Ga–Zn oxide (In:Ga:Zn = 1:1:4)", "defect": "one added H", "series": "Added H atoms in amorphous In–Ga–Zn oxide (In:Ga:Zn = 1:1:4), from site to site", "method": "Plane-wave PAW DFT in our DFT code, at the one k-point (¼, ¼, ¼) and at the film's own fixed lattice. r²SCAN found the structures, with the middle of a smooth cutoff at 330 eV in the searches and then at 540 eV. HSE06, DD-PBE0 and HISS are single points at those structures, at 510 eV. DD-PBE0 has 1/ε∞ = 0.272 of exact exchange, by the film's calculated ε∞, and HISS is a double range-separated hybrid. An even number of electrons was relaxed without spin, and then tested for a lower magnetic state in r²SCAN, but in the hybrids only at saddles with a narrow gap. \"HSE06, relaxed\" is no single point, but has each structure converged again in HSE06. At each charge DFT relaxed starting structures about the site, and for a full shell that stayed there a learned potential proposed more. The lowest form at the site was taken, which needn't be the lowest in the cell. Where hops were searched, it then settled, step by step, into any lower minimum that it reaches with its electrons kept, either over less than 0.2 eV or, if that minimum is no hop away, by a way no higher than its lowest hop. Values are for the settled form unless they say otherwise. H was searched throughout one sphere, of radius 3.5 Å about an O, so its forms lie at different places. At +1 it's a hydroxyl. At −1 it was searched as H⁻ on metal, and separately as a hydroxyl beside two electrons that metals trap within 4.2 Å of the H, and a level takes the lower of those in each method unless it says otherwise. That second search mostly began by drawing two metals together as the O between them made way. It had no learned potential, hops or settling, so how fast its form arises is unknown, and charge 0 wasn't started from it. A hop moves an O or H by over 1.5 Å to another site, or changes what an H is bonded to. It keeps any trapped electrons at every minimum and saddle on its way, and in r²SCAN has a barrier back of at least 0.15 eV. Its barrier is r²SCAN's highest saddle over the start, with no zero-point energy or correction for images. Where it has several, those within 0.1 eV of that one were tested too, and some lower ones, as where its prefactor is large. Its rate adds the waiting time over any of them that lengthens the wait by a quarter or more in some method. An untested one may still be the slowest. A rate is along that one way, and counts no time in any minimum but the start. A hop's end may fall further. A single hop may be undone, so these aren't the activation energies of diffusion. Climbing-image nudged elastic bands (NEBs) ran towards the likeliest neighbouring minima. A saddle was sought at each hump, and any that converged was relaxed down both sides, until saddles, or NEBs with no hump, joined the two ends, or a few rounds had run. The lowest hops found are given, with each sort of end in turn. Rates are from harmonic transition-state theory with quantum modes and no thermal expansion, times Skodje and Truhlar's tunnelling factor for a parabolic barrier. A prefactor is one saddle's rate divided by exp(−barrier/kT), so it includes the zero-point energy, which the barrier leaves out. Every method's rate has r²SCAN's prefactor, in which any other mode within 15 cm⁻¹ of zero counts as 15. The modes are the whole cell's, at the lower cutoff. Structures and charges are r²SCAN's. In, Ga and Zn count as bonded to O within 2.65, 2.35 and 2.5 Å, and to H within 2.45, 2.2 and 2.25. A bond to O is broken or made if it passes that by 0.15 Å on both sides. Coordinates are in Å from the O, the vacant site, the H or the middle of two H.", "film's_making": "The film is modelled by 6 cubic, periodic and stoichiometric cells of 156 atoms, with no surface and no hydrogen of their own. A learned potential cooled each from a melt, at 10 K/ps from 1,900 to 700 K, at no pressure. 2 more of this film's cells were dropped for beginning to crystallise. r²SCAN relaxed the cells to zero pressure, though a cube keeps a shear stress of about 1 GPa, and aged them: it put a vacancy (neutral, and +2) or a proton at each O, or a hydride beside each metal atom, relaxed, undid that and relaxed again, and kept any form that was over 0.04 eV lower with no O–O or metal–metal bond. A wider search can still find lower ones. A sputtered or ALD film isn't made so, and its structure may differ.", "known_errors": "At 34 sites r²SCAN's search was repeated with twice the effort and another seed. Of their 50 lowest barriers, 37 stayed within 0.05 eV. The rest moved by a median of 24%, and three several-fold, mostly as the defect began in another form. At the full cutoff and with opposite finite differences, 12 hops' r²SCAN prefactors moved by 0.08 of a decade (root mean square; 20%), but the harmonic approximation itself wasn't tested. Converged again in cells eight times as large, in r²SCAN at the lower cutoff, 61 barriers moved by 0.10 eV (root mean square; 12% of their mean), and most where the defect rearranges the film widely. Nine more had saddles whose filled level lay over r²SCAN's conduction edge or within 0.3 eV of it, and at least four of those ionised. Even with their electrons kept at the defect, the nine fell by 25% on average (17% in HSE06 at those structures), and two by over 75%. At the same structures, 31 r²SCAN barriers differed in VASP by 0.05 eV (root mean square; 6%). Against the RPA at the same structures, 36 barriers of defects with H were on average 12% lower in r²SCAN, and 7 to 8% in HSE06 and DD-PBE0, while HISS's scattered by 12%. For 24 of bare vacancies, the root mean square difference was 5% in HSE06 and DD-PBE0, 10% in r²SCAN and 14% in HISS. ", "lab_check": "We found no measurement of single hops in a film, or of H⁻'s, so only H⁺'s long-range diffusion was tested. For H⁺ in crystalline In₂O₃, HSE06's diffusivity at 450 °C was 6 times the measured one, within our bar of 30 times, but its activation energy was 44% (0.21 eV) too high, which misses our bar of 25%. In amorphous InGaZnO₄, HSE06's diffusivity (a geometric mean of eight cells) was off from four measured ones by a factor of 12 (from the logarithms' root mean square), within the bar of 30, being about 12 times too low at 100 °C and 19 times too high at 400. Its activation energy was 54% (0.44 eV) over the slope through those four, which misses the bar of 25%, and the other methods' were 46 to 68% over. The search was widened after the first comparison, in which HSE06 had a factor of 14 and 61%. The four are from one study, by way of a later paper's figure, of films rich in H whose ratio we took to be 1:1:1, and don't lie on one line: deuterium's slope up to 200 °C is 0.89 eV, and H's from 300 °C is 1.29. In crystalline ZnO, where we set no bar as measured slopes disagree, HSE06's diffusivity at 300 °C was about 85 times two measured ones, which traps may lower. Models of films' anneals and transistors' drift that were built on like calculations have missed their tests against measurements.", "cell": {"atoms": "In12 Ga12 Zn48 O84", "side_Å": 12.43, "film's_density_g/cm³": 5.7}, "site": "cell 2, site 110, an O that was chosen at random, apart from its cell's others", "charges": [{"charge": "+1", "start": {"hydrogen_is": "a hydroxyl", "hydrogen": [{"nearest_O_Å": 0.984, "next_O_Å": 1.9, "between_those_O_Å": 2.88, "nearest_O's_metals": "Zn at 1.99 Å (4 O), Zn at 2.04 Å (5 O), Zn at 2.14 Å (5 O)", "Bader_charge_e": 0.6}]}, "search": "16 relaxations at neighbouring places, 36 NEBs and 46 saddles", "hops": [{"hop": "the proton moves to another O", "saddles_on_the_way": 1, "H_moves_Å": [2.18], "film's_change": {"furthest_move": "Zn by 0.46 Å", "bonds_broken": "1 Zn–O", "bonds_made": "1 Zn–O"}, "saddle": {"its_unstable_mode_moves_most": "H", "hydrogen": [{"nearest_O_Å": 1.173, "next_O_Å": 1.29, "between_those_O_Å": 2.45, "nearest_O's_metals": "Zn at 1.92 Å (4 O), Zn at 1.99 Å (5 O), Zn at 2.03 Å (4 O)", "Bader_charge_e": 0.61}], "atoms_within_3.5_Å_of_the_moving_H_xyz": "H 0.00 0.00 0.00; O 0.29 -0.09 -1.13; O -0.33 0.36 1.20; Zn -1.23 1.26 -1.29; Zn 2.13 0.41 -0.93; Zn 1.10 -0.37 2.26; Zn -2.24 -0.11 1.27; O 2.48 -0.63 0.68; O -2.64 -0.02 -0.67; Zn -0.77 2.30 1.78; Zn -0.27 -0.87 -2.88; O -1.02 2.86 -0.22; Zn 1.96 -2.61 0.81; O -1.32 -2.58 -1.90; O 2.32 2.32 -1.15", "imaginary_wavenumber_cm⁻¹": 821}, "end": {"hydrogen_is": "a hydroxyl", "hydrogen": [{"nearest_O_Å": 0.968, "next_O_Å": 2.36, "between_those_O_Å": 3.06, "nearest_O's_metals": "Zn at 1.96 Å (4 O), Zn at 1.97 Å (4 O), Zn at 2.09 Å (5 O)", "Bader_charge_e": 0.59}]}, "end_over_the_start_eV": {"r²SCAN": 0.05, "HSE06": 0.07, "DD-PBE0": 0.06, "HISS": 0.03, "HSE06, relaxed": 0.07}, "barrier_eV": {"r²SCAN": 0.34, "HSE06": 0.36, "DD-PBE0": 0.38, "HISS": 0.46, "HSE06, relaxed": 0.36}, "barrier's_range_across_methods": {"eV": 0.11, "percent_of_their_mean": 30}, "zero-point_change_eV": -0.15, "rates": {"100 °C": {"prefactor_THz": 1900.0, "log10_of_the_rate_per_second": {"r²SCAN": 10.6, "HSE06": 10.4, "DD-PBE0": 10.1, "HISS": 9.1, "HSE06, relaxed": 10.4}, "range_in_decades": 1.5, "H's_rate_over_D's": 4.5}, "250 °C": {"prefactor_THz": 530.0, "log10_of_the_rate_per_second": {"r²SCAN": 11.4, "HSE06": 11.2, "DD-PBE0": 11.1, "HISS": 10.3, "HSE06, relaxed": 11.3}, "range_in_decades": 1.1, "H's_rate_over_D's": 2.9}, "400 °C": {"prefactor_THz": 280.0, "log10_of_the_rate_per_second": {"r²SCAN": 11.9, "HSE06": 11.7, "DD-PBE0": 11.6, "HISS": 11.0, "HSE06, relaxed": 11.7}, "range_in_decades": 0.8, "H's_rate_over_D's": 2.3}}}, {"hop": "the proton moves to another O", "saddles_on_the_way": 3, "H_moves_Å": [2.86], "film's_change": {"furthest_move": "O by 1.13 Å", "move_over_0.5_Å": "8 O and 4 Zn", "bonds_broken": "2 In–O and 6 Zn–O", "bonds_made": "3 In–O and 6 Zn–O"}, "saddle": {"its_unstable_mode_moves_most": "H", "hydrogen": [{"nearest_O_Å": 1.133, "next_O_Å": 1.38, "between_those_O_Å": 2.49, "nearest_O's_metals": "Zn at 1.98 Å (4 O), Zn at 1.98 Å (4 O), Zn at 2.01 Å (4 O)", "Bader_charge_e": 0.62}], "atoms_within_3.5_Å_of_the_moving_H_xyz": "H 0.00 0.00 0.00; O 0.37 -1.06 -0.13; O -0.16 1.36 0.13; Zn 2.24 -0.44 -0.29; Zn 1.42 1.68 1.15; Zn -0.40 -1.95 -1.77; Zn -2.11 1.67 0.35; Zn 0.26 -2.47 1.26; Zn -0.52 2.45 -1.60; O -2.66 0.13 1.32; O 2.60 -0.03 1.55; O 2.71 1.51 -0.51; Zn -1.52 -0.27 2.86; Zn -3.02 -1.34 0.09; O -2.34 1.74 -1.68; O 0.32 0.21 3.39", "imaginary_wavenumber_cm⁻¹": 456}, "end": {"hydrogen_is": "a hydroxyl", "hydrogen": [{"nearest_O_Å": 1.009, "next_O_Å": 1.69, "between_those_O_Å": 2.67, "nearest_O's_metals": "Zn at 1.97 Å (4 O), Zn at 2.01 Å (4 O), Zn at 2.05 Å (4 O)", "Bader_charge_e": 0.62}]}, "end_over_the_start_eV": {"r²SCAN": 0.28, "HSE06": 0.27, "DD-PBE0": 0.27, "HISS": 0.24, "HSE06, relaxed": 0.26}, "barrier_eV": {"r²SCAN": 0.73, "HSE06": 0.77, "DD-PBE0": 0.79, "HISS": 0.86, "HSE06, relaxed": 0.77}, "barrier's_range_across_methods": {"eV": 0.12, "percent_of_their_mean": 16}, "zero-point_change_eV": -0.11, "rates": {"100 °C": {"prefactor_THz": 230.0, "log10_of_the_rate_per_second": {"r²SCAN": 4.5, "HSE06": 4.0, "DD-PBE0": 3.7, "HISS": 2.8, "HSE06, relaxed": 4.0}, "range_in_decades": 1.7, "H's_rate_over_D's": 3.0}, "250 °C": {"prefactor_THz": 98.0, "log10_of_the_rate_per_second": {"r²SCAN": 6.9, "HSE06": 6.6, "DD-PBE0": 6.4, "HISS": 5.8, "HSE06, relaxed": 6.6}, "range_in_decades": 1.2, "H's_rate_over_D's": 2.2}, "400 °C": {"prefactor_THz": 61.0, "log10_of_the_rate_per_second": {"r²SCAN": 8.3, "HSE06": 8.0, "DD-PBE0": 7.9, "HISS": 7.4, "HSE06, relaxed": 8.0}, "range_in_decades": 0.9, "H's_rate_over_D's": 1.9}}}, {"hop": "the proton moves to another O", "saddles_on_the_way": 2, "H_moves_Å": [1.51], "film's_change": {"furthest_move": "O by 1.21 Å", "move_over_0.5_Å": "10 O, 7 Zn and 1 Ga", "bonds_broken": "3 In–O and 6 Zn–O", "bonds_made": "2 In–O, 1 Ga–O and 7 Zn–O"}, "saddle": {"its_unstable_mode_moves_most": "H", "hydrogen": [{"nearest_O_Å": 1.207, "next_O_Å": 1.27, "between_those_O_Å": 2.47, "nearest_O's_metals": "Ga at 1.94 Å (5 O), Zn at 1.97 Å (4 O), Zn at 2.01 Å (4 O)", "Bader_charge_e": 0.61}], "atoms_within_3.5_Å_of_the_moving_H_xyz": "H 0.00 0.00 0.00; O 1.05 -0.42 -0.43; O -1.09 0.28 0.57; Zn -0.18 -0.46 2.13; Zn 0.65 -2.37 -0.15; Zn 1.01 0.31 -2.26; Ga 2.71 -0.31 0.56; Zn -1.95 0.83 -1.82; O 1.33 -1.86 1.65; O -0.73 -0.12 -2.85; Zn -1.77 2.25 1.02; Zn -3.00 -0.34 0.51; O 0.66 1.10 2.85; Zn -0.03 3.11 -1.00; O 1.31 2.18 -2.07; O 3.02 1.48 0.39; Zn 1.74 2.43 1.60; O -1.98 2.58 -1.02; O 0.22 3.32 0.90; O -0.92 -3.34 0.08", "imaginary_wavenumber_cm⁻¹": 943}, "end": {"hydrogen_is": "a hydroxyl", "hydrogen": [{"nearest_O_Å": 0.994, "next_O_Å": 1.79, "between_those_O_Å": 2.76, "nearest_O's_metals": "Zn at 2.01 Å (4 O), Ga at 2.01 Å (5 O), Zn at 2.03 Å (4 O)", "Bader_charge_e": 0.61}]}, "end_over_the_start_eV": {"r²SCAN": 0.6, "HSE06": 0.61, "DD-PBE0": 0.63, "HISS": 0.68, "HSE06, relaxed": 0.61}, "barrier_eV": {"r²SCAN": 0.76, "HSE06": 0.8, "DD-PBE0": 0.83, "HISS": 0.94, "HSE06, relaxed": 0.79}, "barrier's_range_across_methods": {"eV": 0.18, "percent_of_their_mean": 22}, "zero-point_change_eV": -0.15, "rates": {"100 °C": {"prefactor_THz": 1200.0, "log10_of_the_rate_per_second": {"r²SCAN": 4.8, "HSE06": 4.3, "DD-PBE0": 3.9, "HISS": 2.3, "HSE06, relaxed": 4.4}, "range_in_decades": 2.5, "H's_rate_over_D's": 2.9}, "250 °C": {"prefactor_THz": 390.0, "log10_of_the_rate_per_second": {"r²SCAN": 7.3, "HSE06": 6.9, "DD-PBE0": 6.6, "HISS": 5.5, "HSE06, relaxed": 7.0}, "range_in_decades": 1.8, "H's_rate_over_D's": 2.4}, "400 °C": {"prefactor_THz": 220.0, "log10_of_the_rate_per_second": {"r²SCAN": 8.6, "HSE06": 8.4, "DD-PBE0": 8.1, "HISS": 7.3, "HSE06, relaxed": 8.4}, "range_in_decades": 1.4, "H's_rate_over_D's": 2.1}}}]}, {"charge": "−1", "start": {"hydrogen_is": "H on metal", "hydrogen": [{"nearest_O_Å": 2.527, "its_metals": "Zn at 1.65 Å (3 O), Zn at 1.87 Å (4 O)", "Bader_charge_e": -0.44}]}, "search": "22 relaxations at neighbouring places, 23 NEBs and 20 saddles", "ionising": "It can give electrons to the conduction band, as it becomes a hydroxyl. In r²SCAN the lowest such way found has its top 1.16 eV over the start. That is only an upper bound, and has no rate, since the band lies well over its true edge at this k-point.", "hops": [{"hop": "H moves among the metals", "saddles_on_the_way": 2, "at_the_highest": "a rearrangement on the way", "H_moves_Å": [2.67], "film's_change": {"furthest_move": "O by 1.18 Å", "move_over_0.5_Å": "9 O and 4 Zn", "bonds_broken": "2 In–O and 6 Zn–O", "bonds_made": "2 In–O and 6 Zn–O"}, "saddle": {"its_unstable_mode_moves_most": "H", "hydrogen": [{"nearest_O_Å": 2.471, "its_metals": "Zn at 1.89 Å (3 O), Zn at 1.91 Å (4 O), Zn at 2.07 Å (4 O)", "Bader_charge_e": -0.45}], "atoms_within_3.5_Å_of_the_moving_H_xyz": "H 0.00 0.00 0.00; Zn -0.27 -0.93 -1.62; Zn 0.32 1.51 1.11; Zn -2.07 -0.04 -0.01; O -1.44 0.64 -1.90; O -1.75 0.82 1.73; O 0.54 -2.27 1.43; Zn 0.02 2.00 -1.91; Zn 2.15 -1.15 1.36; O 1.61 -0.82 -2.17; O 2.03 0.81 1.87; O 0.91 2.91 -0.37; O -2.37 -2.01 0.09", "imaginary_wavenumber_cm⁻¹": 89}, "end": {"hydrogen_is": "H on metal", "hydrogen": [{"nearest_O_Å": 2.355, "its_metals": "Zn at 1.63 Å (3 O), Ga at 1.86 Å (4 O), Zn at 2.24 Å (4 O)", "Bader_charge_e": -0.47}]}, "end_over_the_start_eV": {"r²SCAN": 0.18, "HSE06": 0.14, "DD-PBE0": 0.14, "HISS": 0.13, "HSE06, relaxed": 0.14}, "barrier_eV": {"r²SCAN": 0.47, "HSE06": 0.45, "DD-PBE0": 0.46, "HISS": 0.49, "HSE06, relaxed": 0.45}, "barrier's_range_across_methods": {"eV": 0.03, "percent_of_their_mean": 7}, "zero-point_change_eV": -0.01, "rates": {"100 °C": {"prefactor_THz": 3.2, "log10_of_the_rate_per_second": {"r²SCAN": 6.2, "HSE06": 6.4, "DD-PBE0": 6.3, "HISS": 5.9, "HSE06, relaxed": 6.4}, "range_in_decades": 0.4, "H's_rate_over_D's": 1.3}, "250 °C": {"prefactor_THz": 2.9, "log10_of_the_rate_per_second": {"r²SCAN": 8.0, "HSE06": 8.1, "DD-PBE0": 8.0, "HISS": 7.8, "HSE06, relaxed": 8.1}, "range_in_decades": 0.3, "H's_rate_over_D's": 1.2}, "400 °C": {"prefactor_THz": 2.7, "log10_of_the_rate_per_second": {"r²SCAN": 8.9, "HSE06": 9.0, "DD-PBE0": 9.0, "HISS": 8.8, "HSE06, relaxed": 9.0}, "range_in_decades": 0.2, "H's_rate_over_D's": 1.1}}}, {"hop": "H moves among the metals", "saddles_on_the_way": 2, "at_the_highest": "a rearrangement on the way", "H_moves_Å": [2.78], "film's_change": {"furthest_move": "O by 1.46 Å", "move_over_0.5_Å": "15 O and 3 Zn", "bonds_broken": "3 In–O and 8 Zn–O", "bonds_made": "3 In–O and 7 Zn–O"}, "saddle": {"its_unstable_mode_moves_most": "O", "hydrogen": [{"nearest_O_Å": 2.579, "its_metals": "Zn at 1.68 Å (3 O), Zn at 1.78 Å (4 O)", "Bader_charge_e": -0.44}], "moving_O's_metals": "Zn at 1.90 Å (4 O), Zn at 1.92 Å (4 O), Zn at 1.95 Å (4 O)", "atoms_within_3.5_Å_of_the_moving_O_xyz": "O 0.00 0.00 0.00; Zn -0.16 -0.90 1.66; Zn 1.90 -0.09 -0.28; Zn -1.63 0.19 -1.05; Zn -0.15 -2.31 -1.11; H -1.08 -1.23 -1.99; O 0.55 -2.69 0.93; O 2.26 1.47 -1.43; O 2.66 0.51 1.42; O -1.92 -1.78 1.84; O -2.63 1.81 -0.11; O -1.22 1.54 -2.55; O 0.69 2.76 1.54; O 0.21 0.00 3.33; Zn 1.94 2.80 0.03; In -1.50 2.82 1.34", "imaginary_wavenumber_cm⁻¹": 101}, "end": {"hydrogen_is": "H on metal", "hydrogen": [{"nearest_O_Å": 2.598, "its_metals": "Zn at 1.66 Å (3 O), Zn at 1.75 Å (4 O)", "Bader_charge_e": -0.43}]}, "end_over_the_start_eV": {"r²SCAN": 0.39, "HSE06": 0.43, "DD-PBE0": 0.45, "HISS": 0.54, "HSE06, relaxed": 0.42}, "barrier_eV": {"r²SCAN": 0.64, "HSE06": 0.67, "DD-PBE0": 0.69, "HISS": 0.78, "HSE06, relaxed": 0.67}, "barrier's_range_across_methods": {"eV": 0.14, "percent_of_their_mean": 21}, "zero-point_change_eV": -0.01, "rates": {"100 °C": {"prefactor_THz": 4.7, "log10_of_the_rate_per_second": {"r²SCAN": 4.0, "HSE06": 3.6, "DD-PBE0": 3.3, "HISS": 2.1, "HSE06, relaxed": 3.6}, "range_in_decades": 1.9, "H's_rate_over_D's": 1.0}, "250 °C": {"prefactor_THz": 4.6, "log10_of_the_rate_per_second": {"r²SCAN": 6.5, "HSE06": 6.2, "DD-PBE0": 6.0, "HISS": 5.1, "HSE06, relaxed": 6.2}, "range_in_decades": 1.4, "H's_rate_over_D's": 1.0}, "400 °C": {"prefactor_THz": 4.5, "log10_of_the_rate_per_second": {"r²SCAN": 7.9, "HSE06": 7.6, "DD-PBE0": 7.5, "HISS": 6.8, "HSE06, relaxed": 7.6}, "range_in_decades": 1.1, "H's_rate_over_D's": 1.0}}}]}], "note_on_the_runs": "A run of rough relaxations has up to four, with the time of all and the steps of the longest.", "run_times": ["rough r²SCAN relaxations of a search, in our DFT code, 10 runs (157 atoms): 107 to 466 s each on 8 vCPUs (AMD EPYC, Intel Xeon).", "rough r²SCAN bands, with their saddles and descents, in our DFT code, 59 runs (157 atoms): 88 to 2,623 s each on 8 vCPUs (AMD EPYC, Intel Xeon).", "r²SCAN saddle search and single point, in our DFT code, 6 runs (157 atoms): 263 to 352 s each on 8 vCPUs (AMD EPYC, Intel Xeon).", "single points in HSE06, DD-PBE0, HISS, with the search for lower states, in our DFT code, 10 runs (157 atoms): 34 to 59 s each on one H200.", "HSE06 saddle search and single point, in our DFT code, 5 runs (157 atoms): 25 to 33 s each on one H200.", "r²SCAN relaxation and single point, in our DFT code, 5 runs (157 atoms): 230 to 262 s each on 8 vCPUs (AMD EPYC).", "HSE06 relaxation and single point, in our DFT code, 5 runs (157 atoms): 19 to 32 s each on one H200.", "the whole cell's rough r²SCAN force constants, by finite differences, in our DFT code, 7 runs (157 atoms): 127 to 180 s each on one H200.", "the whole cell's rough r²SCAN force constants, by finite differences, in our DFT code (157 atoms): 174 s on one H100.", "single points in r²SCAN, HSE06, DD-PBE0, HISS, with the search for lower states, in our DFT code, 2 runs (157 atoms): 41 to 44 s each on one H100."]}